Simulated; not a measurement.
{"formula": "ZrOS", "space_group": "P4/nmm", "property": "lattice thermal conductivity", "of": {"temperature_K": 600}, "method": {"name": "the phonons' Boltzmann equation with three-phonon, four-phonon and isotope scattering, and wave-like tunnelling between branches, on forces from r²SCAN", "program": "The DFT code, phono3py 4.13 and FourPhonon 1.3, with our own scripts for the force constants", "known_error": "In our test of r²SCAN near 300 K on 44 crystals that are bonded in three dimensions, it lay typically 13% above single crystals' measured values and 50% above polycrystals', and one in ten was off by a factor of 2."}, "notes": ["The crystal is taken as perfectly ordered, and any mixing of its elements on one kind of site, as in a solid solution, would usually lower the conductivity, and greatly if their masses differ widely.", "The conductivity is a mean over directions, for the perfect lattice as it is at 0 K, whether or not that survives to this temperature.", "The force constants were fitted to the forces in 108 randomly displaced supercells, with Born charges found by perturbation theory with r²SCAN.", "The strongest bonds set the cubic forces' share, which says little of a loosely held atom.", "The carriers' medians are weighted by the heat that each mode carries, and that of the free path needn't be the product of the other two. These medians follow whichever modes still carry the heat, so more scattering can raise them.", "Branches are counted from the lowest at each wavevector.", "The phonons' mesh has 2,025 wavevectors, and a listed mode's share of the heat is that of all its equivalent wavevectors together. The modes nearest Γ also stand for the longer waves that the mesh misses, so their shares, and those of the lowest frequencies, depend on the mesh.", "Tunnelling between branches is in the conductivity, and is left out of the shares of the heat and of the medians.", "The grains' walls are taken to scatter every phonon. The values by axis within one grain have the bulk crystal's tunnelling.", "Wavevectors q are in the reciprocal axes of the conventional cell.", "The remaining notes are on the crystal's structure and ground state.", "A real form can lie above another if it is made at high pressure or temperature. DFT can also misrank two forms, as r²SCAN puts rutile above anatase, and hcp Co above bcc.", "The gap in r²SCAN is typically 20 to 30% too narrow, by our tests."], "caution": "The crystal's structure or ground state is in some doubt; see the notes after the results.", "structure": {"origin_choice": 2, "cell": {"a": 3.601, "c": 6.377}, "sites": [["Zr", "2c", 0.25, 0.25, 0.1958], ["O", "2a", 0.75, 0.25, 0], ["S", "2c", 0.25, 0.25, 0.6288]], "relaxed_in": "r²SCAN", "starting_structure": "a calculated one from the Materials Project"}, "values": {"conductivity_W_per_m_K": 8.1, "conductivity_by_axis_W_per_m_K": {"a": 9.7, "b": 9.7, "c": 5.0}, "isotopically_pure_conductivity_W_per_m_K": 8.2, "conductivity_in_100_nm_grains_W_per_m_K": 6.6, "conductivity_by_axis_within_one_100_nm_grain_W_per_m_K": {"a": 8.0, "b": 8.0, "c": 3.8}, "frequency_below_which_heat_is_carried_in_100_nm_grains_cm-1": {"50%": 165, "90%": 471}, "percent_of_heat_by_the_lowest_three_branches_in_100_nm_grains": 51, "lattice_thermal_diffusivity_mm2_per_s": 2.9, "isochoric_heat_capacity_MJ_per_m3_K": 2.84, "heat_carriers": {"median_free_path_nm": 6.6, "median_speed_km_per_s": 3.8, "median_lifetime_ps": 2.2, "percent_of_heat_capacity_that_carries_half_the_heat": 4.8}, "frequency_below_which_heat_is_carried_cm-1": {"50%": 135, "90%": 462}, "percent_of_heat_by_frequency_cm-1": {"0 to 100": 38, "100 to 200": 26, "200 to 300": 13, "300 to 400": 7, "400 to 500": 10, "500 to 600": 5}, "percent_of_heat_by_branch": {"1": 19, "2": 18, "3": 22, "4": 3, "5": 3, "6": 2, "7 to 18": 32}, "modes_that_carry_the_most_heat": [{"branch": 3, "at": "q = (1/15, 0, 0)", "equivalent_wavevectors": 4, "frequency_cm-1": 44, "speed_km_per_s": 7.1, "lifetime_ps": 42, "percent_of_heat": 5.1}, {"branch": 1, "at": "q = (1/15, 0, 1/9)", "equivalent_wavevectors": 8, "frequency_cm-1": 33, "speed_km_per_s": 3.9, "lifetime_ps": 32, "percent_of_heat": 1.9}, {"branch": 3, "at": "q = (1/15, 0, 1/9)", "equivalent_wavevectors": 8, "frequency_cm-1": 61, "speed_km_per_s": 7.0, "lifetime_ps": 9.2, "percent_of_heat": 1.8}, {"branch": 1, "at": "q = (1/15, 1/15, 0)", "equivalent_wavevectors": 4, "frequency_cm-1": 33, "speed_km_per_s": 3.7, "lifetime_ps": 56, "percent_of_heat": 1.6}, {"branch": 1, "at": "q = (1/15, 0, 0)", "equivalent_wavevectors": 4, "frequency_cm-1": 26, "speed_km_per_s": 4.1, "lifetime_ps": 37, "percent_of_heat": 1.5}, {"branch": 3, "at": "q = (0, 0, 1/9)", "equivalent_wavevectors": 2, "frequency_cm-1": 41, "speed_km_per_s": 7.0, "lifetime_ps": 27, "percent_of_heat": 1.5}, {"branch": 1, "at": "q = (1/15, 1/15, 1/9)", "equivalent_wavevectors": 8, "frequency_cm-1": 41, "speed_km_per_s": 3.9, "lifetime_ps": 23, "percent_of_heat": 1.2}, {"branch": 2, "at": "q = (1/15, 0, 1/9)", "equivalent_wavevectors": 8, "frequency_cm-1": 36, "speed_km_per_s": 4.2, "lifetime_ps": 16, "percent_of_heat": 1.2}], "heat_capacity_weighted_anharmonic_linewidth_percent_of_frequency": 2.1, "cubic_forces_at_classical_thermal_displacements_percent_of_harmonic": 15, "four_phonon_percent_of_heat_carrying_phonons_scattering": 7, "tunnelling_percent_of_conductivity": 4}, "ground_state": {"method": "r²SCAN", "program": "dft", "energy_above_hull_meV_per_atom": 29, "magnetic_order": "none"}, "notes_on_the_results": {"notes": ["The conductivity would be 8% higher without four-phonon scattering, and 2% lower in the relaxation-time approximation.", "Our own correction for the longest sound waves, which phono3py's mesh samples poorly, gives 8% of the conductivity.", "Tunnelling isn't calculated again for the mean values without four-phonon scattering, with one isotope of each element and in grains, but is held at 0.29 W/(m K).", "By the fitted force constants, the lowest optical mode at Γ is 166 cm⁻¹, moving the atoms mostly perpendicular to c, with 95% of its kinetic energy on Zr; and the lowest mode of the waves that double the cell, at Z, is 86 cm⁻¹, moving the atoms mostly perpendicular to c, with 83% of its kinetic energy on Zr and 14% on O.", "A separate calculation of its harmonic spectrum, by frozen waves, found no imaginary mode at its own wavevectors.", "The remaining notes are on the crystal's structure and ground state.", "The crystal lies 29 meV per atom above another structure of this formula, a measured one (COD 9009070) in space group P2_13."]}, "run_times": {"this_property": ["Drawing of randomly displaced supercells: 1 s on 4 vCPUs (AMD EPYC).", "r²SCAN single point, 100 runs: from 8 s (18 atoms, 24 k-points) to 25 s (30 atoms, 20 k-points) on 4 vCPUs (AMD EPYC), summing to 27 min.", "r²SCAN single point, 12 runs (30 atoms): from 8 s (24 k-points) to 22 s (56 k-points) on 16 vCPUs (AMD EPYC), summing to 2.6 min.", "r²SCAN DFPT permittivity and Born charges with their ground state (6 atoms, 294 k-points, further k-points of its own for the field's response): 19 s on 4 vCPUs (AMD EPYC).", "phono3py and FourPhonon, phonon Boltzmann transport with three-phonon scattering and randomly sampled four-phonon processes, after a fit of force constants to given forces (6 atoms, 2,025 three-phonon q-points): 2.8 min on 16 vCPUs (Intel Xeon).", "Together these used 3.2 vCPU-hours."]}}